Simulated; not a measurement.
{"step": "CH2CHCHCH2O* → CH2CHCHCH2* + O*", "face": "Rh(111)", "about": "Part of a network of reactions for the thermal atomic layer deposition of Rh on itself. The slab was cut from the crystal at rev-vdW-DF2's lattice (a = 3.811 Å), and is 6.6 Å thick, with its lowest 50% of atoms held. In rev-vdW-DF2's tests of this slab with Cl, CO and an adatom, a finer k-mesh than the energies' moved an energy of adsorption by up to 0.01 eV (0.6%), a wider cell (where the site was the same) by 0.04 eV (2.1%), and more held layers by 0.06 eV (3.0%), where the percentages are of those energies' mean size. The clean slab has no moment in rev-vdW-DF2, but r²SCAN+rVV10 has a magnetic state that is 3 meV an atom lower, which isn't used.", "method": "Plane-wave PAW DFT in our DFT code. rev-vdW-DF2 made the structures and vibrations, from starts that learned potentials proposed, and r²SCAN+rVV10, optB88-vdW and RPBE are single points on those structures. optB88-vdW is close kin to rev-vdW-DF2, so their agreement shows little, and RPBE has no dispersion, so it binds large fragments too weakly. A star marks what is adsorbed. Each fragment is alone in its cell on a clean face, where a film that grows is crowded and rough. Energies are electronic, with no zero-point energy unless they say so. The slab is Rh64, with its lowest 32 atoms held, in a cell of 1.01 nm² by 22.5 Å, with a dipole correction. Its k-mesh is 2×2 shifted for structures and 3×3 shifted for energies, which are extrapolated from a Gaussian smearing of 0.2 eV. Each energy had a search for lower electronic states. rev-vdW-DF2's also tested for a magnet, and the other methods have spin only where it found one. Wavenumbers are with the slab held still, so by the reduced mass the stretch of a bond to one of its atoms is too low, by up to about half where that atom is much the lighter. Reactants and products are each at their lowest found, and apart, from runs that aren't among those timed here. Atoms count as bonded within 1.22 times the sum of their covalent radii plus 0.1 Å, and hollows of different stacking aren't told apart.", "search": "The learned potential PET-MAD began 18 scans and 40 guesses with the bonds half made, and refined the lowest, which it also tried at 24 other places. Another learned potential climbed from 32 copies of the lowest tops. DFT tried 3 of the lowest paths, and a lower one may exist. Moves between sites and conformers are taken to be faster than the step. One calculator jumped between all these structures, which is the likely cause of any warning on its trajectory's energy.", "known_errors": ["Against 15 barriers of small molecules on Ru, Rh, Ir and NiAl, derived from measurements (three are those of functionals that match molecular beams, one of them RPBE), the mean absolute error was 0.41 eV (46% of the mean size) in rev-vdW-DF2, 0.50 (55%) in r²SCAN+rVV10, 0.35 (39%) in optB88-vdW and 0.16 (18%) in RPBE. On average rev-vdW-DF2 put the 7 from the gas 0.56 eV (77%) too low, the 5 splittings on the surface 0.29 eV (31%) too low and the 3 recombinations 0.28 eV (22%) too high. In rev-vdW-DF2, 29 differences between them of over 0.2 eV (0.87 on average) were 58% off, and 86% had the right sign. So rev-vdW-DF2 missed our pass mark (0.2 eV and 25%, with differences under 50% off and 85% right in sign). RPBE met it. Trends between faces are barely tested. No measured case had a halogen, a precursor or a large ligand, or was on Mo or a silicide.", "A random 162 steps were searched again on PET-MAD alone, about three times as hard and from another seed. In rev-vdW-DF2 its top was over 0.1 eV lower (about 14% of a typical barrier) in 24, and that much higher in 11. Only 10 of the lower ones were converged saddles that lead to the products, and those were at most 0.5 eV lower.", "As a test of the program alone, VASP made r²SCAN+rVV10 single points on the same structures for 1099 steps of smaller fragments without spin. Its barriers differed from our DFT code's by a mean 0.004 eV (0.6% of their mean size), and by at most 0.03."], "outcome": "The top is a saddle that was converged on DFT's forces, with a negative curvature along its mode. DFT relaxations from its two sides gave the structures before and after it. Those could stop at 0.05 eV/Å, so either may be a shelf and no true minimum.", "top_above_the_reactants_eV": {"rev-vdW-DF2": 0.7, "r²SCAN+rVV10": 0.8, "optB88-vdW": 0.67, "RPBE": 0.71, "range": "0.13 eV, 18% of their mean size (0.13 eV without RPBE)"}, "reaction_energy_eV": {"rev-vdW-DF2": -0.59, "r²SCAN+rVV10": -0.66, "optB88-vdW": -0.59, "RPBE": -0.62, "range": "0.07 eV, 11% of their mean size (0.07 eV without RPBE)", "signs": "agree"}, "rates": {"about": "By transition-state theory, at kT/h over the highest in free energy of the top and the two sides, with no tunnelling, diffusion or count of equivalent paths. Where two fragments meet, a constant is per site, and is to be multiplied by both coverages. The adsorbate's atoms vibrate harmonically on a rigid slab, with imaginary modes and those under 50 cm⁻¹ raised to that, which understates the entropy of what is loosely bound.", "°C": [200, 300, 400], "forward": {"rev-vdW-DF2_zero_point_change_to_the_top_eV": -0.08, "rev-vdW-DF2_prefactor_over_the_top_at_300_°C_per_s": "1.6e+13", "log10_rate_constant_per_s": {"rev-vdW-DF2": [6.5, 7.7, 8.6], "r²SCAN+rVV10": [5.5, 6.9, 7.9], "optB88-vdW": [6.8, 8.0, 8.9], "RPBE": [6.4, 7.7, 8.6], "range": [1.3, 1.1, 1.0], "range_without_RPBE": [1.3, 1.1, 1.0]}}, "backward": {"rev-vdW-DF2_zero_point_change_to_the_top_eV": -0.04, "rev-vdW-DF2_prefactor_over_the_top_at_300_°C_per_s": "9.9e+12", "log10_rate_constant_per_s": {"rev-vdW-DF2": [-0.4, 1.9, 3.6], "r²SCAN+rVV10": [-2.2, 0.5, 2.4], "optB88-vdW": [0.0, 2.3, 3.9], "RPBE": [-0.8, 1.7, 3.4], "range": [2.2, 1.8, 1.5], "range_without_RPBE": [2.2, 1.8, 1.5]}}}, "in_rev-vdW-DF2": {"apart": {"CH2CHCHCH2O*": "C to 1 Rh (×3); O to 2 Rh", "CH2CHCHCH2*": "C to 1 Rh (×4)", "O*": "O to 3 Rh"}, "along_the_path": {"before": {"eV_against_the_top_on_the_structures_mesh": -0.69, "parting_C8–O11_Å": 1.44, "bonded": "C to 1 Rh (×3); O to 2 Rh"}, "top": {"eV_against_the_top_on_the_structures_mesh": 0.0, "parting_C8–O11_Å": 2.03, "bonded": "C to 1 Rh (×3); O to 3 Rh"}, "after": {"eV_against_the_top_on_the_structures_mesh": -1.26, "parting_C8–O11_Å": 2.95, "bonded": "C to 1 Rh (×4); O to 3 Rh"}}, "at_the_top": {"bonds_to_the_slab_Å": {"C1–Rh(s)": [2.12], "C4–Rh(s)": [2.27], "C6–Rh(s)": [2.26], "O11–Rh(s)": [2.03, 2.03, 2.14]}, "own_bonds_Å": {"C1–C4": 1.45, "C4–C6": 1.44, "C6–C8": 1.42}, "bader_charge_e": -0.65, "bader_charges_e": {"C1": -0.09, "C4": -0.09, "C6": -0.07, "C8": 0.09, "O11": -0.77}, "work_function_eV": {"clean": 5.43, "with_it": 4.54}, "d_band_centre_of_the_bonded_atoms_when_clean_eV": -1.77, "largest_move_of_a_slab_atom_Å": 0.18, "wavenumbers_cm-1": "380i 75 106 119 238 280 302 324 406 435 465 487 658 724 838 890 910 929 991 992 1134 1170 1186 1265 1391 1421 1447 2901 2962 3026 3039 3055 3152", "structure_Å": "C1 0.00 0.00 2.17; H2 0.93 0.48 2.51; H3 -0.90 0.44 2.61; C4 0.02 -1.45 2.13; H5 -0.96 -1.95 2.26; C6 1.17 -2.28 2.42; H7 2.13 -1.79 2.59; C8 1.02 -3.61 2.88; H9 1.85 -4.09 3.38; H10 0.02 -3.98 3.13; O11 1.06 -4.97 1.38; Rh(s) -0.28 0.35 0.10; Rh(s) 1.05 -2.00 0.18; Rh(s) 1.06 -6.67 0.08; Rh(s) -0.31 -4.35 0.02; Rh(s) 2.43 -4.33 0.02"}}, "run_times": ["a search for a fragment's poses with the learned potential PET-MAD (75 atoms): 972 s on 16 vCPUs (Intel Xeon).", "a search for a step's saddles with the learned potential PET-MAD (75 atoms): 643 s on 16 vCPUs (AMD EPYC).", "rev-vdW-DF2 search for a saddle and its ends in our DFT code, with the learned potential PET-MAD choosing the steps (75 atoms): 568 s on 16 vCPUs (AMD EPYC).", "rev-vdW-DF2 relaxation of a slab in our DFT code (64 atoms): 27 s on 16 vCPUs (AMD EPYC).", "rev-vdW-DF2 single point on a slab in our DFT code, with a search for lower electronic states, 3 runs (64 to 75 atoms): 21 to 293 s each on 16 vCPUs (AMD EPYC).", "r²SCAN+rVV10 single point on a slab in our DFT code, with a search for lower electronic states, 2 runs (64 to 75 atoms): 103 to 243 s each on 16 vCPUs (AMD EPYC).", "optB88-vdW single point on a slab in our DFT code, with a search for lower electronic states, 2 runs (64 to 75 atoms): 43 to 213 s each on 16 vCPUs (AMD EPYC, Intel Xeon).", "RPBE single point on a slab in our DFT code, with a search for lower electronic states, 2 runs (64 to 75 atoms): 26 to 137 s each on 16 vCPUs (AMD EPYC, Intel Xeon).", "searches for saddles and their ends with a learned potential, and not DFT (75 atoms): 6 s on one shared H100.", "rev-vdW-DF2 force constants of an adsorbate by finite differences in our DFT code, 2 runs (75 atoms): 333 to 1,751 s each on 16 vCPUs (AMD EPYC, Intel Xeon)."]}